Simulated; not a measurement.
{"material": "amorphous SiO₂/largely crystalline HfO₂ with an oxide layer of 75% P and 25% Al", "family": "dipole layers between amorphous silica and largely crystalline hafnia", "design": {"dopant": "P", "codopant": "Al", "share": 25}, "added_cations_1e14_per_cm2": {"Al": 1.81, "P": 5.44}, "method": "Learned potentials made this structure. NEP89 quenched the two films, and PET-MAD relaxed them, and then, with every mass set to 25 u, melted the middle of the stack at 5000 K, held it at 3200 K for 4.5 ps, cooled it to 1400 K in 9 ps and then to 100 K, and relaxed it. r²SCAN at 500 eV (PAW, Γ point, dipole correction) then relaxed it for up to 12 steps, towards 0.12 eV/Å. Atoms tagged 0 stayed where the potentials put them, and those tagged 2 moved as one body. The undoped stacks' and crystalline oxides' values were calculated beforehand in the DFT code, with the same PAW files. A threshold shift is the vacuum step of a blank, which is the same stack with a layer of HfO₂, less this stack's. In trials with P alone, no chain of bonds joined the silica to the hafnia in 3 of 16 cells. The shift of such a cell is that of two separate faces with the oxide between them, and not of a bonded gate stack.", "check_against_measurements": "This method missed its check: for six elements, differences between mean shifts were 0.32 V off, where 0.25 was allowed and predicting no change gives 0.44. That supports a large change's direction, and not its size. The other quantities are unchecked. Measured with Al alone, in other stacks: +40 mV for each 10¹⁴/cm² (Suarez-Segovia et al., IEEE Electron Device Letters), and +0.12 V for 0.56 nm of its oxide (Zheng et al., IEEE Transactions on Electron Devices, 2022). No measured shift was compared for P.", "limits": "There is no silicon channel, gate metal or fixed charge, and the layer was put at the interface by hand. The potentials have no explicit long-range electrostatics. PET-MAD's energies favour large dipoles more than r²SCAN's do, so it probably exaggerates differences between layers. The slab's free faces can set its gap. The melt's height is fixed by an assumed volume for each oxide, which the added thickness mostly repeats.", "note": "This is one small glass. Its step scatters from glass to glass by 0.6 to 1.2 V, depending on the layer, so only the mean of many is a prediction. A state's shares are as the DFT code divides it among the atoms, and another division would give other shares.", "zero_of_the_shifts": "The blank only adds HfO₂ to HfO₂, which should shift nothing, yet its vacuum step lies 0.26 ± 0.05 V from that of the stack with no layer, for an unknown cause. So the zero of these shifts is unsure by about that much, and those from the blank were mostly more negative than the measured ones.", "threshold_shift_of_all_cells_V": {"mean": -0.291, "standard_error": 0.093, "cells": 126, "mean_from_the_stack_with_no_layer": -0.027}, "r2SCAN": {"vacuum_step_hafnia_less_silica_eV": -0.807, "slab_gap_eV": 4.212, "highest_filled_state_shares": {"Si": 0.01, "O": 0.95, "Hf": 0.0, "P": 0.04, "Al": 0.0}, "lowest_empty_state_shares": {"Si": 0.0, "O": 0.39, "Hf": 0.61, "P": 0.0, "Al": 0.0}, "threshold_shift_V": -1.105, "largest_force_left_eV_per_angstrom": 0.063, "dopants": {"Al": {"effective_coordination_number": 4.3, "oxygen_bond_angstrom": 1.8, "share_of_its_oxygens_on_Si": 0.22, "share_of_its_oxygens_on_Hf": 0.33}, "P": {"effective_coordination_number": 3.93, "oxygen_bond_angstrom": 1.536, "share_of_its_oxygens_on_Si": 0.25, "share_of_its_oxygens_on_Hf": 0.54}}, "Si_O_Si_bridges": 44, "oxygens_on_one_Si": 8, "O_O_bonds": 0}, "structure_from_the_learned_potentials": {"cell_angstrom": [10.5, 10.5, 30.0], "elements": "Si Si O O O O Si Si O Si Si Si O O Si O O O O O Si Si Si O Si Si O O Si Si O Si O O O O O Si Si O O O O O O O O O O O Si O Si O O O Si O O O Si O O O O O O O O Si Si O O O O O O O O Hf Hf O Hf Hf O O Hf O O Hf Hf O O O Hf O O O O O O O Hf O O Hf Hf Hf Hf O O Hf Hf O O O Hf Hf O O O O O O Hf O O Hf Hf O O O O Hf O O Hf O O O Hf O Hf O P P O Al P O O P O O O O P O O O O O O O P O Al O O O", "tags": "01010001011101111101010101100000111011110001101110110101101000011001101012222211222222211221121212121111111222211221222111212212121221111122111111111111111111111111111111", "positions_angstrom": [[0.085, 1.847, 6.489], [1.522, 8.742, 9.588], [5.733, 1.923, 9.151], [1.038, 1.539, 10.986], [9.48, 2.924, 5.857], [9.494, 8.159, 6.428], [8.336, 3.964, 6.484], [2.061, 8.609, 14.608], [6.788, 7.422, 6.199], [2.577, 1.099, 10.7], [6.921, 1.832, 10.23], [4.194, 10.44, 13.166], [6.843, 3.628, 5.91], [1.229, 6.052, 12.921], [6.721, 9.703, 11.851], [2.98, 6.16, 17.38], [7.725, 9.548, 13.129], [0.984, 8.496, 13.438], [8.656, 5.58, 6.38], [9.458, 7.021, 12.081], [0.212, 9.227, 6.78], [0.097, 2.748, 11.499], [4.4, 2.756, 8.756], [9.246, 2.325, 12.295], [8.275, 7.118, 6.86], [6.915, 7.544, 9.722], [3.253, 9.572, 14.149], [4.267, 8.167, 5.417], [3.259, 9.254, 6.167], [3.869, 7.798, 8.536], [1.657, 8.867, 6.056], [5.261, 3.991, 6.171], [7.124, 2.521, 13.669], [7.214, 6.324, 10.778], [2.662, 4.198, 14.34], [4.216, 2.88, 5.546], [5.21, 9.425, 12.397], [6.114, 1.946, 14.746], [8.021, 6.305, 12.202], [3.421, 2.437, 10.106], [1.594, 2.156, 5.939], [10.28, 0.24, 6.292], [2.362, 7.375, 8.964], [5.27, 7.813, 9.508], [2.398, 10.106, 9.963], [8.092, 7.309, 8.481], [8.351, 1.554, 9.519], [4.962, 1.048, 14.082], [7.019, 3.204, 11.093], [3.715, 9.208, 7.738], [7.903, 3.225, 12.463], [7.3, 8.868, 10.59], [5.203, 6.975, 6.096], [8.212, 4.787, 12.72], [8.313, 3.641, 8.065], [6.532, 1.566, 18.283], [0.501, 7.39, 12.348], [0.012, 2.103, 8.09], [0.925, 8.076, 10.927], [4.516, 6.73, 7.536], [3.172, 1.799, 6.216], [5.078, 5.465, 5.471], [3.427, 1.845, 7.827], [0.951, 3.602, 12.527], [10.036, 3.541, 10.177], [3.462, 0.288, 5.66], [4.916, 3.97, 7.783], [5.491, 3.235, 15.533], [6.657, 0.721, 11.349], [9.313, 2.744, 8.958], [1.262, 4.631, 13.717], [0.502, 9.185, 8.398], [7.182, 7.142, 13.336], [4.305, 4.421, 22.77], [1.828, 2.666, 24.528], [4.637, 6.171, 24.582], [9.887, 2.664, 24.582], [1.828, 6.168, 24.528], [2.3, 10.11, 18.067], [6.663, 4.77, 16.904], [3.194, 9.668, 23.055], [7.077, 9.669, 24.526], [5.782, 7.917, 24.156], [0.531, 4.413, 24.157], [4.305, 0.919, 22.771], [1.777, 7.918, 22.569], [0.53, 7.914, 24.156], [0.066, 6.95, 20.319], [5.727, 9.954, 20.265], [0.533, 0.914, 24.158], [8.445, 9.667, 23.055], [3.739, 1.487, 18.934], [4.513, 7.932, 16.402], [9.557, 0.915, 22.77], [1.652, 4.139, 20.567], [7.027, 7.914, 22.569], [5.554, 7.95, 18.709], [1.828, 9.666, 24.528], [0.315, 2.421, 20.772], [7.079, 6.169, 24.529], [2.644, 7.113, 15.052], [3.014, 9.851, 20.861], [6.69, 4.414, 20.394], [3.194, 2.892, 16.834], [5.726, 2.705, 20.636], [1.555, 8.118, 20.461], [9.33, 6.137, 19.009], [3.194, 6.17, 23.055], [5.78, 0.917, 24.157], [4.636, 9.667, 24.582], [7.075, 2.666, 24.527], [4.191, 9.642, 19.002], [9.306, 9.616, 19.106], [9.888, 6.165, 24.58], [1.777, 4.417, 22.572], [8.264, 7.868, 18.95], [8.444, 2.664, 23.056], [8.445, 6.165, 23.054], [4.634, 2.67, 24.583], [8.172, 9.544, 20.903], [3.098, 4.068, 19.023], [8.034, 4.38, 18.65], [9.555, 4.413, 22.771], [8.225, 2.919, 20.829], [3.194, 2.669, 23.055], [7.027, 0.916, 22.57], [2.872, 2.609, 21.066], [5.78, 4.418, 24.158], [9.588, 2.825, 19.156], [7.025, 4.418, 22.572], [8.074, 6.1, 20.791], [1.777, 0.919, 22.57], [9.556, 7.916, 22.768], [6.829, 7.926, 20.416], [6.916, 1.063, 15.87], [2.715, 5.985, 20.818], [6.901, 1.163, 20.432], [0.07, 4.587, 19.476], [4.306, 7.919, 22.768], [9.887, 9.664, 24.581], [1.78, 1.002, 20.431], [0.443, 9.873, 20.354], [4.091, 6.108, 19.255], [5.524, 6.22, 20.698], [7.749, 8.369, 14.23], [1.038, 9.562, 17.402], [7.518, 9.773, 17.552], [6.264, 8.224, 16.926], [6.566, 0.459, 17.261], [9.92, 5.721, 17.043], [1.356, 9.227, 15.932], [2.966, 2.653, 18.314], [9.084, 8.11, 14.762], [0.513, 8.338, 18.204], [6.64, 8.719, 15.213], [5.205, 10.225, 17.215], [9.755, 4.425, 16.236], [8.722, 1.003, 19.307], [8.292, 4.266, 15.774], [10.395, 0.057, 17.506], [3.317, 0.768, 12.1], [0.137, 4.524, 14.938], [3.141, 7.928, 19.252], [10.076, 3.199, 17.09], [3.682, 6.712, 16.162], [1.498, 2.279, 18.673], [3.828, 3.885, 15.531], [4.589, 5.516, 15.702], [5.527, 4.775, 18.561], [6.976, 6.6, 16.859]]}, "structure_after_r2SCAN": {"cell_angstrom": [10.5, 10.5, 30.0], "elements": "Si Si O O O O Si Si O Si Si Si O O Si O O O O O Si Si Si O Si Si O O Si Si O Si O O O O O Si Si O O O O O O O O O O O Si O Si O O O Si O O O Si O O O O O O O O Si Si O O O O O O O O Hf Hf O Hf Hf O O Hf O O Hf Hf O O O Hf O O O O O O O Hf O O Hf Hf Hf Hf O O Hf Hf O O O Hf Hf O O O O O O Hf O O Hf Hf O O O O Hf O O Hf O O O Hf O Hf O P P O Al P O O P O O O O P O O O O O O O P O Al O O O", "tags": "01010001011101111101010101100000111011110001101110110101101000011001101012222211222222211221121212121111111222211221222111212212121221111122111111111111111111111111111111", "positions_angstrom": [[0.085, 1.847, 6.489], [1.554, 8.798, 9.556], [5.733, 1.923, 9.151], [1.049, 1.614, 11.028], [9.48, 2.924, 5.857], [9.494, 8.159, 6.428], [8.336, 3.964, 6.484], [1.994, 8.874, 14.507], [6.788, 7.422, 6.199], [2.572, 1.18, 10.662], [6.941, 1.91, 10.211], [4.234, 10.607, 13.13], [6.843, 3.628, 5.91], [1.184, 6.249, 12.813], [6.746, 9.827, 11.809], [2.937, 6.612, 17.302], [7.822, 9.632, 13.017], [0.92, 8.727, 13.344], [8.656, 5.58, 6.38], [9.396, 7.26, 12.058], [0.212, 9.227, 6.78], [0.106, 2.839, 11.495], [4.4, 2.756, 8.756], [9.243, 2.446, 12.287], [8.275, 7.118, 6.86], [6.906, 7.633, 9.705], [3.215, 9.804, 14.077], [4.267, 8.167, 5.417], [3.259, 9.254, 6.167], [3.869, 7.798, 8.536], [1.657, 8.867, 6.056], [5.261, 3.991, 6.171], [7.047, 2.792, 13.543], [7.168, 6.477, 10.824], [2.625, 4.486, 14.242], [4.216, 2.88, 5.546], [5.259, 9.555, 12.422], [6.052, 2.251, 14.638], [8.005, 6.474, 12.222], [3.391, 2.536, 10.07], [1.594, 2.156, 5.939], [10.28, 0.24, 6.292], [2.362, 7.375, 8.964], [5.258, 7.847, 9.495], [2.394, 10.189, 9.918], [8.092, 7.309, 8.481], [8.36, 1.552, 9.512], [4.949, 1.258, 14.03], [7.091, 3.338, 10.967], [3.715, 9.208, 7.738], [7.927, 3.398, 12.368], [7.253, 9.019, 10.495], [5.203, 6.975, 6.096], [8.282, 4.944, 12.638], [8.313, 3.641, 8.065], [6.411, 2.005, 18.158], [0.448, 7.587, 12.296], [0.012, 2.103, 8.09], [0.908, 8.189, 10.874], [4.516, 6.73, 7.536], [3.172, 1.799, 6.216], [5.078, 5.465, 5.471], [3.427, 1.845, 7.827], [0.927, 3.768, 12.482], [10.044, 3.576, 10.143], [3.462, 0.288, 5.66], [4.916, 3.97, 7.783], [5.418, 3.546, 15.39], [6.677, 0.867, 11.389], [9.313, 2.744, 8.958], [1.207, 4.854, 13.629], [0.502, 9.185, 8.398], [7.178, 7.271, 13.4], [4.215, 4.948, 22.644], [1.738, 3.192, 24.402], [4.548, 6.697, 24.456], [9.797, 3.19, 24.457], [1.739, 6.695, 24.403], [2.26, 10.512, 17.837], [6.585, 5.196, 16.811], [3.105, 10.194, 22.929], [6.987, 10.196, 24.401], [5.692, 8.443, 24.031], [0.441, 4.939, 24.032], [4.215, 1.445, 22.645], [1.687, 8.445, 22.443], [0.44, 8.441, 24.03], [0.007, 7.407, 20.219], [5.647, 10.442, 20.14], [0.443, 1.44, 24.032], [8.356, 10.193, 22.929], [3.623, 1.916, 18.848], [4.487, 8.293, 16.226], [9.467, 1.442, 22.644], [1.567, 4.659, 20.45], [6.938, 8.441, 22.444], [5.488, 8.422, 18.58], [1.738, 10.192, 24.402], [0.241, 2.946, 20.659], [6.989, 6.696, 24.403], [2.599, 7.388, 14.939], [2.924, 10.355, 20.734], [6.627, 4.912, 20.284], [3.124, 3.28, 16.737], [5.659, 3.202, 20.51], [1.469, 8.61, 20.328], [9.286, 6.629, 18.859], [3.104, 6.696, 22.929], [5.69, 1.443, 24.031], [4.547, 10.193, 24.456], [6.985, 3.192, 24.401], [4.107, 10.133, 18.88], [9.233, 10.117, 18.956], [9.798, 6.691, 24.454], [1.687, 4.944, 22.446], [8.216, 8.357, 18.844], [8.354, 3.19, 22.93], [8.355, 6.691, 22.929], [4.545, 3.197, 24.457], [8.095, 10.071, 20.768], [2.994, 4.51, 18.881], [7.965, 4.862, 18.539], [9.465, 4.939, 22.645], [8.149, 3.406, 20.716], [3.105, 3.196, 22.929], [6.937, 1.443, 22.445], [2.785, 3.132, 20.941], [5.69, 4.945, 24.032], [9.517, 3.321, 19.045], [6.935, 4.945, 22.446], [8.011, 6.601, 20.658], [1.688, 1.446, 22.444], [9.466, 8.442, 22.642], [6.769, 8.424, 20.288], [6.915, 1.455, 15.774], [2.655, 6.484, 20.696], [6.824, 1.657, 20.302], [0.012, 5.077, 19.309], [4.216, 8.445, 22.642], [9.797, 10.191, 24.456], [1.694, 1.506, 20.343], [0.37, 10.375, 20.201], [4.037, 6.598, 19.16], [5.46, 6.73, 20.592], [7.768, 8.558, 14.207], [0.978, 9.948, 17.244], [7.453, 10.217, 17.478], [6.193, 8.641, 16.827], [6.498, 0.882, 17.155], [9.878, 6.131, 16.891], [1.258, 9.514, 15.793], [2.856, 3.088, 18.213], [9.078, 8.283, 14.792], [0.46, 8.764, 18.114], [6.662, 9.062, 15.121], [5.148, 10.636, 17.06], [9.666, 4.83, 16.113], [8.648, 1.502, 19.141], [8.201, 4.713, 15.645], [10.337, 0.446, 17.304], [3.394, 0.877, 12.006], [0.067, 4.834, 14.826], [3.088, 8.418, 19.152], [9.952, 3.61, 16.98], [3.645, 7.072, 16.058], [1.389, 2.697, 18.533], [3.79, 4.213, 15.427], [4.542, 5.845, 15.646], [5.452, 5.238, 18.47], [6.923, 7.015, 16.81]]}, "run_times": ["melt and quench of 2 cells with the learned potential PET-MAD, 64 runs (170 atoms): 2,314 to 6,516 s each on 4 vCPUs (AMD EPYC, Intel Xeon).", "r²SCAN relaxation, 128 runs (170 atoms): 113 to 1,440 s each on 16 vCPUs (AMD EPYC, Intel Xeon).", "HSE06 single point, 3 runs (170 atoms): 576 to 967 s each on 16 vCPUs (AMD EPYC, Intel Xeon)."]}